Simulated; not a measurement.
{"formula": "V2MoRh9", "space_group": "R3m", "property": "optical response and colour of a metal", "method": {"name": "r²SCAN", "program": "dft", "known_error": "In our tests on 21 metals, its reflectance near 633 nm missed the measured one by 4 percentage points in the median, but by 19 to 28 in copper, TiN and AuAl₂, and in an earlier test by 38 in VN."}, "notes": ["The spectrum is that of independent particles, without local fields or spin–orbit coupling. The free electrons' damping isn't calculated, but taken as 0.1 eV. The transitions between bands are smeared by 0.1 eV, and their lifetimes, which would smooth peaks and dips, are left out.", "A reflectance is a flat surface's at normal incidence, and the colour is that of its mirror reflection in daylight. They and ε are means over polarisations. The film is free-standing and has that mean ε, and the sunlight is AM1.5G. The sphere is far smaller than the wavelength, and a value for a range is a mean over photon energy.", "The lowest plasmon is taken as the first energy at which ε₁ rises through zero with an ε₂ under 2, or under 5 if that zero is sharp. The strongest peak of energy loss can lie far higher. Over 8 eV ε₁ often grazes zero, so the plasmon can be many eV wide, and another zero could have counted. Its energy hasn't been tested against measurement."], "structure": {"cell": {"a": 5.393, "c": 19.494}, "sites": [["V", "3a", 0, 0, 0], ["V", "3a", 0, 0, 0.2176], ["Mo", "3a", 0, 0, 0.4374], ["Rh", "9b", 0.1668, 0.8332, 0.3283], ["Rh", "9b", 0.1672, 0.8328, 0.5514], ["Rh", "9b", 0.1669, 0.8331, 0.7732]], "relaxed_in": "r²SCAN", "starting_structure": "a calculated one, made by putting other elements into a structure from the Materials Project or the Crystallography Open Database and relaxing it with the learned potential PET-OMat"}, "values": {"unscreened_plasma_energy_of_free_electrons_eV": 4.49, "least_unscreened_plasma_energy_over_polarisations_eV": 4.12, "polarisation_of_plasmon_and_onset": "across c", "lowest_plasmon_eV": 10.05, "interband_onset_eV": null, "reflectance_percent": {"450 nm": 74, "550 nm": 74, "633 nm": 72, "650 nm": 72}, "permittivity_at_633_nm": {"ε1": -5.9, "ε2": 67}, "interband_ε2": {"0.5 eV": 73, "0.75 eV": 63, "1 eV": 55, "1.25 eV": 59, "1.5 eV": 67, "2 eV": 64, "3 eV": 27, "5 eV": 6.9}, "plasmonic_quality_−ε1/ε2_at_633_nm": 0.09, "colour_CIELAB": {"L*": 89, "a*": -1, "b*": -1, "C*": 1}, "sunlight_absorbed_by_an_opaque_piece_percent": 29, "daylight_through_a_10_nm_film_percent": 5, "width_of_hyperbolic_range_eV": 0.0, "absorption_of_a_small_sphere_in_water_um2_per_um3": {"400 to 700 nm": 5.2, "700 to 1350 nm": 1.9}, "mean_interband_ε2_from_800_to_2500_nm": 62}, "ground_state": {"method": "r²SCAN", "program": "dft", "energy_above_hull_meV_per_atom": 6, "magnetic_order": "none"}, "notes_on_the_results": {"notes": ["The free electrons' plasma energy is 4.49 eV (4.7 across c and 4.1 along c). The plasmon is given for light polarised across c, where the crystal conducts best. That polarisation's ε₁ first rises through zero at 0.56 eV, but with an ε₂ of 77 that is too damped to count as a plasmon. The lowest zero that is sharp, or has little loss, is the plasmon at 10.05 eV.", "Up to 8 eV, the mean ε₂ of the transitions between bands has a local peak of 74 at 1.7 eV. For light polarised across c, the ε₂ of the transitions between bands is already over 1 at 0.3 eV, the lowest energy that is looked at, so no onset is given. A clear window, in which it stays under 1 just above the plasmon, is looked for only where the plasmon lies under 5 eV.", "At 633 nm, depending on the polarisation, it reflects 71% across c and 74% along c, a contrast of 3 points.", "The absorption of a small sphere of it in water has no strong, clear peak between 0.5 and 5 eV, but rises to 47 μm² per μm³ by 5 eV. The sphere's plasmon needs ε₁ near −3.5 and a small ε₂.", "From 0.57 eV to 0.69 eV, ε₁ is negative for one polarisation and positive for another, and that is the widest of several such stretches. But to count as hyperbolic it has to be larger in size than ε₂ in both, and no such range is 0.05 eV wide. Within that stretch it comes nearest at 0.65 eV, where ε is 10 + 71i across c and −11 + 67i along c."]}, "run_times": {"this_property": ["r²SCAN single point with independent-particle optics (12 atoms, 432 k-points, 210 bands, k·p interpolation between the k-points): 3.8 min on 4 vCPUs (AMD EPYC)."]}}